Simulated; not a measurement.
{"formula": "Y3MgIn2", "space_group": "P4/mmm", "property": "Bader charges", "method": {"name": "r²SCAN, with Bader's analysis of the density", "program": "our DFT code", "known_error": "In our tests on over 100 crystals, our DFT code's and VASP's mean charges of an element differed by 0.01 e in the median, and by about 0.3 e at most, in perchlorates, where our DFT code's match a calculation with all the electrons."}, "notes": ["Sites are numbered by element in the order of the structure's list, and are given only where an element's atoms differ by 0.05 e or more.", "A Bader charge is not an oxidation state: in a salt it's usually smaller, and in an alloy it also counts how the atoms share the space.", "Our own script averages the atoms' charges, and gives any maximum of the density on a bond between two like atoms of a non-metal or metalloid to those atoms.", "Electrons between the atoms, as in an electride, count as an atom's unless the density has a maximum there."], "caution": "The crystal's structure or ground state is in some doubt; see the notes after the results.", "values": {"mean_charges_e": {"Y": 1.3, "Mg": -0.62, "In": -1.64}, "charges_of_unlike_sites_e": {"Y1": 1.43, "Y2": 1.24}, "mean_basin_volumes_Å3": {"Y": 19.9, "Mg": 26.4, "In": 37.0}}, "structure": {"cell": {"a": 3.768, "c": 11.273}, "sites": [["Y", "1a", 0, 0, 0], ["Y", "2g", 0, 0, 0.3344], ["Mg", "1d", 0.5, 0.5, 0.5], ["In", "2h", 0.5, 0.5, 0.1722]], "relaxed_in": "r²SCAN", "starting_structure": "a calculated one from the Alexandria database"}, "ground_state": {"method": "r²SCAN", "program": "our DFT code", "energy_above_hull_meV_per_atom": 51, "magnetic_order": "none"}, "notes_on_the_results": {"notes": ["The remaining notes are on the crystal's structure and ground state.", "Another structure of this formula, one from Alexandria in space group Cmmm, lies 24 meV per atom below the crystal."]}, "run_times": {"this_property": ["Our DFT code, r²SCAN single point with Bader charges (6 atoms, 588 k-points): 12 s on 4 vCPUs (Intel Xeon)."]}}